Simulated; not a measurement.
{"formula": "HoAu3Al7", "space_group": "R-3c", "property": "surface energy and work function", "of": {"face": "(1 0 -1 1)", "terminations": ["Al, with AuAl at 0.63 Å beneath it as cut", "Al, with AuAl at 0.68 Å beneath it as cut"]}, "method": {"name": "r²SCAN on a slab", "program": "our DFT code", "known_error": "In our r²SCAN tests, work functions were 0.2 eV too low on average and up to 0.7 (37 faces of 16 crystals), and five elements' mean surface energies within 21% of measurement; compounds' are untested."}, "notes": ["The surface stress is rough: in our test on one face of a metal, it went from 0.8 to 1.9 N/m with the mesh and the thickness.", "The cut isn't flat, but goes round some atoms.", "The cut breaks 15.2 Al–Al (2.79 to 2.87 Å), 11.8 Au–Al (2.58 to 2.65 Å), 10.1 Ho–Al (3.29 to 3.36 Å) and 5.1 Ho–Au (3.22 Å) bonds per nm², for the two new faces together.", "The slab's two sides differ, so its energy and stress are their means, and any pair of numbers is in the order of the terminations.", "The slab is bare and stoichiometric. A learned potential (PET-OMat) chose its cut and starting positions, from which r²SCAN relaxed it, with its middle held. A reconstruction may have been missed, and no other thickness was tried.", "The values leave out spin–orbit coupling.", "The remaining notes are on the crystal's structure and ground state.", "Ho is calculated as trivalent, with its 4f electrons held in the core, so their moment and levels are left out. Its PAW file is pslibrary's, regenerated with an added f projector that was set by agreement with VASP.", "The ground state's values with spin–orbit coupling are our DFT code's without it, plus the changes that VASP finds in r²SCAN, since our DFT code can't add it with our PAW files that hold 4f electrons in the core."], "caution": "Some of these results are doubtful; see the notes after them.", "structure": {"cell": {"a": 8.04, "c": 20.932}, "sites": [["Ho", "6b", 0, 0, 0], ["Au", "18e", 0.3255, 0, 0.25], ["Al", "6a", 0, 0, 0.25], ["Al", "36f", 0.01, 0.2052, 0.1371]], "relaxed_in": "r²SCAN", "starting_structure": "a measured one from the Crystallography Open Database", "slab": {"atoms": 44, "thickness_A": 13.2, "surface_cell": {"a": 8.04, "b": 8.38, "gamma": 118.7}}}, "values": {"mean_surface_energy_J_per_m2": 1.35, "work_function_eV": [4.2, 4.26], "mean_tensile_surface_stress_averaged_over_directions_N_per_m": 0.5, "outer_atoms_move_out_from_slab_middle_A": [{"Al": -0.82}, {"Al": -0.25}]}, "ground_state": {"method": "r²SCAN", "program": "our DFT code", "energy_above_hull_meV_per_atom": 0, "magnetic_order_without_4f_moments": "none"}, "notes_on_the_results": {"notes": ["Relaxing forms new Au–Al bonds of 2.75 Å in place of severed ones.", "It moves Al atoms by up to 1.1 Å, so the values are of a face that has rearranged, and may no longer end as it was cut.", "Another cut of this face gives 1.39 J/m², as the mean of its two sides."]}, "run_times": {"this_property": ["The learned potential PET-OMat, first guess at the structure, which DFT may not use (22 atoms): 7 s on 4 vCPUs (Intel Xeon).", "The learned potential PET-OMat, screening and relaxations of candidate slabs, 4 runs (at most 112 atoms): from 1.7 min (1 face) to 4.5 min (14 faces) on 16 vCPUs, summing to 11 min.", "Our DFT code, r²SCAN relaxation in a fixed cell, 6 runs (cell with vacuum): from 98 s (44 atoms, 25 k-points, 5 steps) to 8.5 min (88 atoms, 15 k-points, 8 steps) on 16 vCPUs (Intel Xeon), summing to 20 min.", "Our DFT code, r²SCAN single point, 11 runs: from 51 s (22 atoms, 490 k-points) to 6.1 min (88 atoms, 28 k-points, cell with vacuum) on 16 vCPUs (Intel Xeon), summing to 30 min.", "Together these used 16 vCPU-hours.", "These runs were for 6 cuts of its faces together."]}}